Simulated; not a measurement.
{"formula": "K2Zr(IO3)6", "space_group": "R-3", "property": "Seebeck coefficient against doping and temperature", "of": {"carriers": "holes"}, "method": {"name": "Boltzmann equation at a constant relaxation time, on HSE06's bands with spin–orbit coupling, as our own script fitted them to its levels and r²SCAN's", "program": "The DFT code and BoltzTraP2 26.3.1", "known_error": "In our only tests with gaps over 1 eV in r²SCAN, on three oxides and TiCoSb, whose gaps reach 2.2 eV, it fell short of all 14 measured coefficients, typically by a third."}, "notes": ["BoltzTraP2 interpolated the bands from 60 k-points that symmetry leaves distinct, and misses further points near the edges by about 3 meV.", "Each mass is that of one parabolic band with as many holes and the same conductivity or Seebeck coefficient.", "The values without an axis are for grains of all orientations side by side.", "While one sign of carrier conducts, the coefficient depends on how the relaxation time changes with energy, and not on its length. The second set of values has scattering in proportion to the density of states, which in doped crystals missed measurements by more, nearly always falling short, and sometimes had the wrong sign.", "The highest power factor is sought among the dopings of 10¹⁷ to 10²¹ per cm³ that give the coefficient the carriers' own sign, and leave the Fermi level within 0.5 eV of the gap.", "Doping only moves the Fermi level in the static crystal's bands, which is crude at 10²¹ per cm³. Phonon drag and polarons are left out, and whether the crystal can be so doped or so heated isn't calculated.", "The remaining notes are on the crystal's structure and ground state.", "The gap in r²SCAN is typically 20 to 30% too narrow, by our tests."], "values": {"net_doping_per_cm3": [1e+18, 1e+19, 1e+20, 1e+21], "seebeck_coefficient_microvolt_per_K": {"300 K": [666, 468, 273, 98], "600 K": [730, 531, 333, 135], "900 K": [760, 561, 363, 164]}, "seebeck_coefficient_with_scattering_by_density_of_states_microvolt_per_K": {"300 K": [616, 418, 225, 74], "600 K": [701, 503, 306, 120], "900 K": [738, 540, 342, 146]}, "seebeck_coefficient_by_axis_microvolt_per_K": {"a": {"300 K": [687, 488, 293, 120], "600 K": [749, 551, 352, 152], "900 K": [774, 576, 377, 175]}, "c": {"300 K": [647, 449, 253, 69], "600 K": [703, 504, 306, 105], "900 K": [736, 537, 339, 140]}}, "conductivity_over_relaxation_time_1e18_per_ohm_m_s": {"300 K": [0.0068, 0.068, 0.67, 5.7], "600 K": [0.0053, 0.053, 0.53, 4.6], "900 K": [0.0042, 0.042, 0.41, 3.7]}, "conductivity_over_relaxation_time_by_axis_1e18_per_ohm_m_s": {"a": {"300 K": [0.005, 0.05, 0.5, 5.0], "600 K": [0.0046, 0.046, 0.46, 4.4], "900 K": [0.004, 0.04, 0.39, 3.6]}, "c": {"300 K": [0.01, 0.1, 1.0, 7.1], "600 K": [0.0067, 0.067, 0.65, 5.0], "900 K": [0.0047, 0.047, 0.46, 3.7]}}, "fermi_level_below_the_valence_band_top_eV": {"300 K": [-0.14, -0.08, -0.02, 0.07], "600 K": [-0.34, -0.22, -0.09, 0.05], "900 K": [-0.55, -0.37, -0.19, 0.01]}, "conductivity_mass_in_electron_masses": {"300 K": [4.1, 4.1, 4.2, 4.9], "600 K": [5.3, 5.3, 5.4, 6.1], "900 K": [6.7, 6.7, 6.8, 7.7]}, "seebeck_mass_in_electron_masses": {"300 K": [3.8, 3.8, 3.8, 3.5], "600 K": [3.1, 3.1, 3.1, 2.6], "900 K": [2.6, 2.6, 2.6, 2.3]}, "highest_power_factor_over_relaxation_time_1e10_W_per_m_K2_s": {"300 K": 6.7, "600 K": 9.4, "900 K": 10}, "doping_at_that_power_factor_per_cm3": {"300 K": 4e+20, "600 K": 5e+20, "900 K": 7e+20}, "seebeck_coefficient_at_that_power_factor_microvolt_per_K": {"300 K": 160, "600 K": 188, "900 K": 194}, "gap_of_these_bands_eV": 4.69}, "structure": {"cell": {"a": 11.453, "c": 11.488}, "sites": [["K", "6c", 0, 0, 0.3277], ["Zr", "3a", 0, 0, 0], ["I", "18f", 0.0094, 0.3936, 0.7814], ["O", "18f", 0.0498, 0.5772, 0.3555], ["O", "18f", 0.0538, 0.1625, 0.1115], ["O", "18f", 0.0738, 0.552, 0.1166]], "relaxed_in": "r²SCAN", "starting_structure": "a calculated one from the Materials Cloud three-dimensional crystals database, as copied in the data set Massive Atomic Diversity"}, "ground_state": {"method": "r²SCAN", "program": "dft", "energy_above_hull_meV_per_atom": 0, "magnetic_order": "none"}, "notes_on_the_results": {"notes": ["The bands are r²SCAN's, corrected by a fit to HSE06's own levels at 36 k-points. Near the edges the fit misses a point that is left out of it by about 6 meV, on average.", "The bands have a gap of 4.69 eV, against a gap of 3.81 eV in r²SCAN with spin–orbit coupling.", "Within 0.3 eV of their top, the valence bands have maxima at Γ (one valley)."]}, "run_times": {"this_property": ["r²SCAN+SOC single point with band energies, 4 runs (27 atoms, 3×3×3 k-mesh): from 28 s (bands at 6 k-points) to 91 s (bands at 40 k-points) on 16 vCPUs (Intel Xeon), summing to 4.0 min.", "Gaussian-process model of a hybrid's correction to the bands, 3 runs: 1 to 2 s each on 4 vCPUs (Intel Xeon), summing to 4 s.", "HSE06+SOC single point with band energies, 5 runs (27 atoms, 3×3×3 k-mesh, bands at 6 k-points, light settings): 4.9 to 8.8 min each on 16 vCPUs (Intel Xeon), summing to 38 min.", "BoltzTraP2, band interpolation and Boltzmann transport (27 atoms, 22 bands, 60 irreducible k-points): 5 s on 4 vCPUs (Intel Xeon).", "BoltzTraP2, band interpolation and search for valleys (27 atoms, 22 bands, 60 irreducible k-points): 2 s on 4 vCPUs (Intel Xeon).", "Together these used 11 vCPU-hours."]}}